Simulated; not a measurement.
{"formula": "C10H24CoN2O16S2", "space_group": "P-1", "property": "refractive index and optical absorption", "method": {"name": "r²SCAN+U+rVV10 by independent particles, moved to HSE06's gap, without excitons, local fields, phonons or spin–orbit coupling", "program": "dft", "known_error": "We have no test on magnets, and in our tests on 54 other crystals with direct gaps over 1.2 eV, it missed the refractive index measured below the gap by 3% on average."}, "notes": ["In a magnet one shift for all transitions is crude, and those within an ion's own shell, which colour many such crystals, are missing.", "The onsets share the error of HSE06's gap. In our tests on 44 magnetic insulators of 3d metals, HSE06 missed the measured gap, mostly an edge of absorption, by 0.7 eV on average, and was usually too wide.", "Coordinates of k are in the reciprocal axes of the conventional cell.", "The remaining notes are on the crystal's structure and ground state.", "In our tests on oxides, the gap in r²SCAN with a U missed measured ones by 0.5 eV on average, and was about as often too wide as too narrow.", "r²SCAN+U+rVV10 can choose the wrong magnetic order, or give one to a crystal that really has none."], "caution": "The crystal's structure or ground state is in some doubt; see the notes after the results.", "values": {"refractive_index_at_long_wavelengths": 1.68, "electronic_permittivity": 2.82, "refractive_index_at_589_nm": 1.71, "refractive_index_at_589_nm_by_polarisation": {"at 30° from a": 1.54, "at 44° from b": 1.72, "at 47° from b": 1.86}, "birefringence_at_long_wavelengths": 0.283, "birefringence_at_589_nm": 0.322, "abbe_number": 29, "onset_of_direct_absorption_at_1_per_μm_eV": 4.37, "onset_above_band_gap_eV": 0.06, "onset_of_direct_absorption_at_10_per_μm_eV": 4.71, "direct_absorption_at_589_nm_per_μm": 0, "efficiency_of_an_ideal_solar_cell_0.5_μm_thick_by_direct_absorption_percent": 0.0}, "structure": {"cell": {"a": 7.545, "b": 8.234, "c": 8.51, "alpha": 90.92, "beta": 108.77, "gamma": 105.33}, "sites": [["N", "2i", 0.467, 0.3576, 0.7333], ["H", "2i", 0.014, 0.322, 0.4827], ["H", "2i", 0.0013, 0.7158, 0.2389], ["H", "2i", 0.0622, 0.4534, 0.3622], ["H", "2i", 0.0618, 0.8056, 0.7804], ["H", "2i", 0.1599, 0.5559, 0.9076], ["H", "2i", 0.2014, 0.7462, 0.3863], ["H", "2i", 0.1412, 0.0612, 0.463], ["H", "2i", 0.2663, 0.9287, 0.885], ["H", "2i", 0.2963, 0.9866, 0.5733], ["H", "2i", 0.3559, 0.522, 0.5766], ["H", "2i", 0.3627, 0.2504, 0.6588], ["H", "2i", 0.4088, 0.7968, 0.1036], ["Co", "1a", 0, 0, 0], ["C", "2i", 0.2611, 0.3626, 0.0516], ["C", "2i", 0.2648, 0.5322, 0.0192], ["C", "2i", 0.4, 0.6665, 0.1258], ["C", "2i", 0.402, 0.346, 0.206], ["C", "2i", 0.4662, 0.5141, 0.6922], ["O", "2i", 0.0646, 0.3388, 0.3896], ["O", "2i", 0.0687, 0.6728, 0.3425], ["O", "2i", 0.1367, 0.8759, 0.8886], ["O", "2i", 0.142, 0.236, 0.9484], ["O", "2i", 0.2097, 0.0537, 0.5792], ["O", "2i", 0.2211, 0.0411, 0.2411], ["O", "2i", 0.4497, 0.8301, 0.5655], ["O", "2i", 0.503, 0.9211, 0.8553], ["S", "2i", 0.4211, 0.1445, 0.2612]], "relaxed_in": "r²SCAN+U+rVV10 (U = 2.3 eV on Co)", "starting_structure": "a measured one from the Crystallography Open Database"}, "ground_state": {"method": "r²SCAN+U+rVV10", "program": "dft", "energy_above_hull_meV_per_atom": 120, "magnetic_order": "ferromagnetic", "kind_of_order_is_decided_in_this_method": false}, "notes_on_the_results": {"notes": ["Every transition is moved up by 0.85 eV, which makes the least direct gap 4.33 eV, as in HSE06. The band gap in HSE06 is 4.31 eV, and without a phonon or the flip of a spin nothing is absorbed between the two.", "The transition across r²SCAN+U+rVV10's least direct gap, at the zone-boundary point k = (0.5, 0, 0), is forbidden or nearly so: its Kane energy 2|p|²/m is under 0.01 eV. The first transition at that point whose mean Kane energy is 1 eV or more lies 0.64 eV higher.", "Some polarisation reaches 1 per μm at 4.34 eV, and at 5.53 eV all of them do, a spread of 1.20 eV. The first polarisation lies at 16° from b and the last at 31° from a, 82° apart.", "Up to 11 eV, the mean ε₂, smoothed by 0.1 eV, has peaks of 2.1 at 5.4 eV, 2.6 at 6.0 eV, 0.80 at 7.2 eV and 1.5 at 9.6 eV.", "The remaining notes are on the crystal's structure and ground state.", "Its volume ends 7% smaller than in the measured structure from which it began. The calculation leaves out thermal and zero-point expansion.", "The magnetic order is undecided, since the lowest states are too close to rank with confidence. The spins lie 7.5 Å or more apart and hardly couple, so they would be paramagnetic at all but the lowest temperatures."]}, "run_times": {"this_property": ["HSE06 single point with band energies (55 atoms, 12 k-points, bands at 9 k-points, spin-polarised): 2.6 min on 16 vCPUs (Intel Xeon).", "r²SCAN+U+rVV10 single point with independent-particle optics (55 atoms, 96 k-points, 24-point k-mesh for the optics, 229 bands, k·p interpolation between the k-points, spin-polarised): 2.5 min on 16 vCPUs (Intel Xeon).", "r²SCAN+U+rVV10 single point with independent-particle optics (55 atoms, 96 k-points, 1 k-point for the optics, 80 empty bands, spin-polarised): 6.2 min on 16 vCPUs (Intel Xeon).", "Together these used 3.0 vCPU-hours."]}}